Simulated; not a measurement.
{"formula": "PbCdS2", "space_group": "R-3m", "property": "spin–orbit splittings at the band edges", "method": {"name": "r²SCAN with spin–orbit coupling", "program": "dft", "known_error": "In our tests on 11 semiconductors with no atom heavier than tellurium, r²SCAN's split-off energies were typically 5% under the measured ones (in Carrier and Wei, arXiv:cond-mat/0403409), while its gaps are usually too narrow, and its spin splittings have had only one test against measurement (Sakano et al., arXiv:1205.3005)."}, "notes": ["The bands, and so the gap, were made self-consistent with spin–orbit coupling, with no atom moved.", "The crystal has an inversion, which with time reversal keeps every level twofold, so no band's spins are split.", "Coordinates of k are in the reciprocal axes of the conventional cell.", "The remaining notes are on the crystal's structure and ground state.", "With spin–orbit coupling a gap in r²SCAN is usually too narrow, so it needn't be nearer the real one than the gap without."], "caution": "The crystal's structure or ground state is in some doubt; see the notes after the results.", "structure": {"cell": {"a": 4.035, "c": 19.828}, "sites": [["Pb", "3a", 0, 0, 0], ["Cd", "3b", 0, 0, 0.5], ["S", "6c", 0, 0, 0.2412]], "relaxed_in": "r²SCAN", "starting_structure": "a calculated one from the Alexandria database"}, "values": {"r²SCAN_gap_without_the_coupling_eV": 1.2, "r²SCAN_gap_with_the_coupling_eV": 1.06, "valence_top_at": "near k = (0.06, 0.03, 1.49)", "conduction_bottom_at": "zone-boundary point k = (0.5, 0, 0.5)", "valence_spin_splitting_meV": 0, "valence_spin_splitting_coefficient_α_eV_Å": 0, "conduction_spin_splitting_meV": 0, "conduction_spin_splitting_coefficient_α_eV_Å": 0}, "ground_state": {"method": "r²SCAN", "program": "dft", "energy_above_hull_meV_per_atom": 56, "magnetic_order": "none"}, "notes_on_the_results": {"notes": ["Without the coupling, neither edge is a threefold level that lies clear of the other bands, so no split-off energy is given.", "The remaining notes are on the crystal's structure and ground state.", "Spin–orbit coupling narrows the gap in r²SCAN little, if at all. In our tests on such compounds of Pb, Bi or Po, that gap was typically 20 to 30% narrower than HSE06's, which may itself be too wide."]}, "run_times": {"this_property": ["r²SCAN+SOC single point with band energies (4 atoms, 108 k-points, with a search for the band edges over many further k-points): 11 s on 16 vCPUs (Intel Xeon)."]}}